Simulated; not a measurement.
{"formula": "Ag2ZnF5", "space_group": "Cc", "property": "refractive index and optical absorption", "method": {"name": "r²SCAN by independent particles, moved to HSE06's gap, without excitons, local fields, phonons or spin–orbit coupling", "program": "dft", "known_error": "We have no test on magnets, and in our tests on 54 other crystals with direct gaps over 1.2 eV, it missed the refractive index measured below the gap by 3% on average."}, "notes": ["The onsets share the error of HSE06's gap. We have no test on such magnets, and in our tests on 44 magnetic insulators of 3d metals HSE06 missed the measured gap by 0.7 eV on average.", "Coordinates of k are in the reciprocal axes of the conventional cell.", "The remaining notes are on the crystal's structure and ground state.", "r²SCAN can choose the wrong magnetic order, or give one to a crystal that really has none."], "caution": "Some of these results are doubtful; see the notes after them.", "structure": {"cell": {"a": 11.862, "b": 5.494, "c": 7.433, "beta": 116.28}, "sites": [["Ag", "4a", 0, 0.0047, 0], ["Ag", "4a", 0.18, 0.4784, 0.8236], ["Zn", "4a", 0.3155, 0.0116, 0.1145], ["F", "4a", 0.1269, 0.1952, 0.4358], ["F", "4a", 0.1946, 0.2744, 0.0996], ["F", "4a", 0.2946, 0.131, 0.845], ["F", "4a", 0.3782, 0.3048, 0.5863], ["F", "4a", 0.4706, 0.2189, 0.2335]], "relaxed_in": "r²SCAN", "starting_structure": "a calculated one from the Alexandria database"}, "values": {"refractive_index_at_long_wavelengths": 2.9, "electronic_permittivity": 8.4, "refractive_index_at_589_nm": 1.57, "refractive_index_at_589_nm_by_polarisation": {"at 4° from a": 1.27, "along b": 1.54, "nearly perpendicular to the ab plane": 1.87}, "birefringence_at_long_wavelengths": 1.49, "birefringence_at_589_nm": 0.593, "abbe_number": null, "onset_of_direct_absorption_at_1_per_μm_eV": 0.82, "onset_above_band_gap_eV": 0.1, "onset_of_direct_absorption_at_10_per_μm_eV": 0.83, "direct_absorption_at_589_nm_per_μm": 11, "efficiency_of_an_ideal_solar_cell_0.5_μm_thick_by_direct_absorption_percent": 21.5}, "ground_state": {"method": "r²SCAN", "program": "dft", "energy_above_hull_meV_per_atom": 39, "magnetic_order": "ferromagnetic", "kind_of_order_is_decided_in_this_method": false}, "notes_on_the_results": {"notes": ["Every transition is moved up by 0.43 eV, which makes the least direct gap 0.82 eV, as in HSE06. The band gap in HSE06 is 0.73 eV, and without phonons nothing is absorbed between the two.", "The transition across r²SCAN's least direct gap, at a point near k = (0, 0.26, 0), is weak: its Kane energy 2|p|²/m is 0.08 eV, as a mean over polarisations. No transition at that point up to 3.0 eV higher has a mean Kane energy of 1 eV. But absorption is strong just above that gap, so the transition across the least direct gap doesn't describe the edge.", "Up to 8 eV, the mean ε₂, smoothed, has 5 peaks, of which the lowest in energy and the most prominent are 23 at 1.0 eV, 1.5 at 1.5 eV, 1.6 at 2.2 eV and 0.89 at 4.1 eV.", "Light of 589 nm lies above the direct gap, so the index there is the real part of a complex one, which we haven't tested and which can change fast with the wavelength. The mean index doesn't rise from 656 nm to 486, where it is 1.47 and 1.18, so it has no Abbe number.", "Sunlight (AM1.5G) offers 59.1 mA/cm² above the band gap of 0.73 eV, of which a film 500 nm thick on a mirror, with no reflection at its front, absorbs 52.1 by direct transitions. With only the radiative loss of a perfect absorber with that gap, a film's efficiency would be 21.5%. That is as uncertain as the absorption near the edge.", "The shift exceeds the gap that it corrects, so the strength of the absorption near the edge is uncertain. Where that absorption is strong, the index is uncertain too, even at long wavelengths. In a magnet one shift for all transitions is crude, and those within an ion's own shell, which colour many such crystals, are missing.", "The remaining notes are on the crystal's structure and ground state.", "The magnetic order is undecided, since the lowest states are too close to rank with confidence.", "Without a U, the gap in r²SCAN of a compound with moments on an open d shell can be several times too narrow."]}, "run_times": {"this_property": ["HSE06 single point with band energies, 2 runs (16 atoms, 36 k-points, spin-polarised): 97 s (bands at 8 k-points) and 1.8 min (bands at 16 k-points) on 16 vCPUs (AMD EPYC).", "PBEsol+U single point, 2 runs (16 atoms, 12 k-points, spin-polarised): 14 to 15 s each on 4 vCPUs (AMD EPYC).", "PBEsol+U search for the lowest filling of the orbitals (16 atoms, 12 k-points, spin-polarised, light settings): 18 s on 4 vCPUs (AMD EPYC).", "HSE06 single point with band energies (16 atoms, 36 k-points, bands at 8 k-points, spin-polarised): 4.9 min on 16 vCPUs (AMD EPYC).", "r²SCAN single point with independent-particle optics, 2 runs (16 atoms, 240 k-points, spin-polarised): 72 s (1 k-point for the optics, 19 empty bands) and 12 min (48 empty bands) on 16 vCPUs (AMD EPYC).", "Together these used 5.7 vCPU-hours."]}}